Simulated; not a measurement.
{"wanted": "its permittivity, soft modes and gap, as a capacitor's dielectric", "series": ["perovskite SrTiO₃ with 4 Ca for Sr in 8 formula units, with its cations in a quasi-random order, as a (hkl) film at −2% biaxial strain: the film's plane changes"], "method": "Plane-wave PAW DFT in VASP 6.6.1 (a patched build, r10), at 0 K and without spin, in a neutral periodic cell, Sr₄Ca₄Ti₈O₂₄. It has a cutoff of 600 eV, mostly the GW potentials, a correction for Pulay stress, and 8 k-points, moved a quarter of a step off Γ. Its cations' order is the one in that cell whose pair correlations are nearest to a random alloy's. The learned potential PET-MAD searched for distortions from 33 shaken starts, and PBEsol relaxed its lowest 3 minima and went on from the lowest. As the cell repeats, its added Ca atoms form an endless network of sites under 4 Å apart. Each functional relaxed the atoms and the lattice itself, and went on downhill wherever a vibration at Γ was unstable, alone or with a strain, whose stiffness was taken from the learned potential. So only distortions with this cell's period were tried. The film is a bulk cell with no surfaces, which can stretch and shear out of its plane. Its strain is counted from the stress-free cell's lattice in the same functional, made cubic at its own volume, and is positive in tension. Force constants are by central differences: along all 117 directions in PBEsol, and along the soft and polar ones (16 in r²SCAN+rVV10 and 15 in the LDA) in the others, with PBEsol's between the rest. Optical permittivities and Born charges are by perturbation theory, which VASP doesn't have for meta-GGAs. So each permittivity that is labelled r²SCAN+rVV10 has that functional's structure and forces, but PBEsol's optical part and Born charges on that structure. For fields of 1 MV/cm, the atoms are relaxed at fixed strain under the field's forces on their zero-field Born charges, with the symmetry that the field leaves. Gaps are on a finer mesh through Γ. A hybrid's is for the r²SCAN+rVV10 structure, as PBEsol's gap there plus the hybrid's change from it on a coarse mesh. The dielectric-dependent hybrid is PBE0 with its share of exact exchange set to 1 over PBEsol's mean optical permittivity there.", "definitions": "Permittivities are relative and at fixed strain, for one domain with classical ions at 0 K, and have no part from moving walls, hopping defects or carriers. a, b and c are the conventional axes of the ideal perovskite structure, as this cell deforms them. Where it shears them, values along a, b and c are along the three perpendicular directions that lie nearest to them. A mean is a third of the trace. A numerical range is for every force constant being 0.1 eV/Å² stiffer or softer, and a permittivity is given as over a value where a direction that carries a dipole is too flat to resolve. The permittivity between two fields is the change in electric displacement over the change in field, each applied to the relaxed cell. An axis's soft mode is the lowest transverse vibration that gives at least a tenth of the ions' permittivity along it, or else the one that gives most. Where several give about a tenth, a slight change in the forces can change which that is. Even with no strain, a film's plane can split equal vibrations, and so their share. A negative frequency is an imaginary one. A polar distortion is one that allows a polarisation which the ions on their ideal sites wouldn't, and may be only a dopant's off-centring. Shifts are from the nearest ideal sites, less the anions' mean shift. Their polarisation has no part from the electrons, and includes that of the atoms that move around a dopant or vacancy, which isn't ferroelectricity. Space groups hold within 0.012 Å, and coordinations are Hoppe's effective ones. A cell's framework is the bonds of the cations on Ti's sites, up to 1.3 times each one's mean length. The cell counts as its phase while it keeps most of the ideal framework's bonds, gains few others, and keeps roughly its shape, so it may be tilted, distorted, or rebuilt around a dopant.", "known_errors": ["Against measurements, where the first method is judged by marks that were set beforehand. In these checks alone, a cell with any polar distortion counts as having a 1/ε of 0, since none of the measured crystals is ferroelectric.", "1/ε of titanates and KTaO₃ at room temperature, in r²SCAN+rVV10, PBEsol and the LDA: 5 values are off by a mean 46%, 61% and 32%, or with signs −43%, −61% and −12% (mark 20%). That misses. Scored again afterwards, with each polar cell's own permittivity: 5 values are off by a mean 36%, 42% and 32%, or with signs −33%, −41% and −12%.", "1/ε of rutile, titanates and BaZrO₃ under 50 K, in r²SCAN+rVV10, PBEsol and the LDA: 6 values are off by a mean 32%, 49% and 31%, or with signs −27%, −49% and −2.7% (mark 20%). That misses.", "1/ε between undoped oxides or their axes, in r²SCAN+rVV10, PBEsol and the LDA: 20 changes are off by 23%, 24% and 26% of their mean size (mark 50%); the sign is right in 20, 20 and 20 of 20 (mark 80%). That passes. Scored again afterwards, with each polar cell's own permittivity: 20 changes are off by 24%, 26% and 26% of their mean size; the sign is right in 20, 19 and 20 of 20.", "1/ε with doping or alloying, in rutile, perovskites and MgO, where Al in rutile has only a sign, in r²SCAN+rVV10, PBEsol and the LDA: 7 changes are off by 132%, 122% and 136% of their mean size (mark 50%); the sign is right in 8, 5 and 7 of 10 (mark 80%). That misses. Scored again afterwards, with each polar cell's own permittivity: 7 changes are off by 62%, 72% and 63% of their mean size; the sign is right in 8, 6 and 7 of 10.", "Whether a crystal, alloy or strained film is ferroelectric when cold, in r²SCAN+rVV10, PBEsol and the LDA: it's right in 17, 15 and 17 of 19 (mark 80%). That passes.", "Anatase's soft mode under strain, with no measurement on strained rutile, in r²SCAN+rVV10, PBEsol and the LDA: 3 changes are off by 113%, 121% and 62% of their mean size (mark 50%); the sign is right in 3, 3 and 3 of 3 (mark 100%). That misses.", "SrTiO₃'s permittivity between ±1 MV/cm at room temperature, from a fit that is probably extrapolated, and which of two directions in rutile a field lowers more, in r²SCAN+rVV10, PBEsol and the LDA: 1 value is off by 39%, 54% and 17%, or with signs 39%, 54% and 17% (mark 30%); the sign is right in 1, 1 and 1 of 1 (mark 100%). That misses.", "Undoped oxides' soft modes at room temperature, in r²SCAN+rVV10, PBEsol and the LDA: 11 values are off by a mean 17%, 27% and 15%, or with signs −14%, −27% and −9% (mark 15%). That misses.", "Lattice constants from rutile to RuO₂, IrO₂ and SnO₂, in r²SCAN+rVV10, PBEsol and the LDA: 6 changes are off by 10%, 17% and 16% of their mean size (mark 20%); the sign is right in 6, 6 and 6 of 6 (mark 100%). That passes.", "Undoped oxides' lattice constants at room temperature, in r²SCAN+rVV10, PBEsol and the LDA: 12 values are off by a mean 0.2%, 0.3% and 1.2%, or with signs −0.2%, −0.3% and −1.2% (mark 0.5%). That passes.", "Undoped oxides' optical permittivity, which for the first method is PBEsol's on its structure, in r²SCAN+rVV10, PBEsol and the LDA: 7 values are off by a mean 15%, 16% and 15%, or with signs 15%, 16% and 15% (mark 10%). That misses.", "Undoped oxides' gaps, mostly optical ones, in HSE06, the dielectric-dependent hybrid, r²SCAN+rVV10, PBEsol and the LDA: 18 values are off by a mean 8%, 6%, 29%, 42% and 40%, or with signs −2.6%, 3.0%, −29%, −42% and −40% (mark 10%); 11 changes are off by 38%, 20%, 38%, 48% and 43% of their mean size (mark 50%); the sign is right in 10, 11, 10, 9 and 10 of 11 (mark 80%). That passes.", "Undoped SrTiO₃ is slightly ferroelectric here in r²SCAN+rVV10 and PBEsol, but not in the LDA, so a change that undoes this can raise its permittivity. The real crystal isn't polar even when cold, because of its ions' quantum motion, which is left out here.", "A ferroelectric cell's permittivity is that of one frozen domain. So a dopant or strain that makes it more polar can lower it here, and yet raise it at room temperature, by bringing the Curie point nearer. No such permittivity has a check against measurements.", "A finer k-mesh moved a soft mode's force constant by up to 0.1 eV/Å² in rutile, anatase and SrTiO₃, which is about 3% of a permittivity of 100, and 30% of one of 1,000. Equivalent axes can differ by as much. Four cases were repeated whole on finer meshes, which moved their gaps by under 1%.", "In the first 63 repeats in Quantum ESPRESSO, with other potentials, PBEsol's 1/ε differed by a median 3%. Soft crystals differed more: KTaO₃'s permittivity was about 330 here and 2,500 there, and BaO's 109 and 75.", "A doped cell is one arrangement, and not an average over them. So the arrangement, and the cell's shape, can decide the sign of a change, and of a trend with the share.", "The learned potential slightly favours polar forms. Of the first 135 cells that were searched again from another seed, two ended lower, by 1 and 4 meV per formula unit. "], "doubts": ["Some of these results are doubtful; see the notes after them."], "static_permittivity_along_a_b_c": {"r²SCAN+rVV10": [51.8, 143, 78.1], "PBEsol": [45.9, 178, 84.2], "LDA": [50.2, 156, 68.9]}, "optical_permittivity_along_a_b_c": {"PBEsol on the r²SCAN+rVV10 structure": [5.68, 6.08, 6.13], "PBEsol": [5.63, 6.05, 6.09], "LDA": [5.78, 6.14, 6.18]}, "normal to the film": {"static_permittivity's_numerical_range": {"r²SCAN+rVV10": [91.4, 111], "PBEsol": [137], "LDA": [99.6, 126]}, "permittivity_between_fields_of_±1_MV_per_cm": {"r²SCAN+rVV10": 105, "LDA": 106}, "polarisation_gained_in_each_field_uC_per_cm2": {"r²SCAN+rVV10": [11.24, 7.15], "PBEsol": [12.61, 7.84], "LDA": [10.27, 8.31]}, "energy_stored_in_each_field_J_per_cm3": {"r²SCAN+rVV10": [6.04, 3.35], "PBEsol": [6.53, 3.61], "LDA": [5.19, 3.93]}}, "soft_mode_along_a_b_c_per_cm": {"r²SCAN+rVV10": [54, 78, 122], "PBEsol": [58, 58, 106], "LDA": [61, 61, 123]}, "its_share_of_the_ions'_permittivity": {"r²SCAN+rVV10": [0.25, 0.52, 0.12], "PBEsol": [0.13, 0.25, 0.15], "LDA": [0.18, 0.13, 0.1]}, "the_cell's_lowest_and_highest_optical_vibration_per_cm": {"PBEsol": [58, 838]}, "gap_eV": {"r²SCAN+rVV10": 2.56, "PBEsol": 2.17, "LDA": 2.18, "HSE06": 3.71, "dielectric-dependent hybrid": 3.69}, "dielectric-dependent_hybrid's_share_of_exact_exchange": 0.168, "space_group": {"r²SCAN+rVV10": "Pm, with a polar distortion", "PBEsol": "Pm, with a polar distortion", "LDA": "Pm, with a polar distortion"}, "a_b_c_A": {"r²SCAN+rVV10": [3.875, 3.838, 3.79], "PBEsol": [3.878, 3.829, 3.786], "LDA": [3.833, 3.796, 3.746]}, "angles_deg": {"r²SCAN+rVV10": [90.0, 90.0, 88.0], "PBEsol": [90.0, 90.0, 88.0], "LDA": [90.0, 90.0, 88.0]}, "volume_per_formula_unit_A3": {"r²SCAN+rVV10": 56.34, "PBEsol": 56.18, "LDA": 54.46}, "mean_polar_shift_of_Ti_along_a_b_c_A": {"r²SCAN+rVV10": [-0.13, -0.025, 0.0], "PBEsol": [-0.141, -0.028, 0.0], "LDA": [-0.123, -0.013, 0.0]}, "mean_angle_at_the_anions_that_join_octahedra_deg": {"r²SCAN+rVV10": 160.6, "PBEsol": 159.7, "LDA": 159.3}, "as_a_film": {"normal_along_a_b_c": [0.7, 0.71, 0.0], "mean_stress_in_the_plane_GPa": {"r²SCAN+rVV10": -7.1, "PBEsol": -6.6, "LDA": -7.4}, "energy_over_the_stress-free_cell_meV_per_formula_unit": {"r²SCAN+rVV10": 47.3, "PBEsol": 43.9, "LDA": 48.1}}, "what_explains_them_in_r²SCAN+rVV10": {"by_element": {"Sr": {"mean_bond_A": 2.647, "shortest_bond_A": 2.454, "coordination": 10.2, "largest_shift_A": 0.16, "mean_PBEsol_born_charge_along_a_b_c_e": [2.67, 2.52, 2.46]}, "Ca": {"mean_bond_A": 2.492, "shortest_bond_A": 2.32, "coordination": 8.1, "largest_shift_A": 0.43, "mean_PBEsol_born_charge_along_a_b_c_e": [2.46, 2.56, 2.58]}, "Ti": {"mean_bond_A": 1.928, "shortest_bond_A": 1.829, "coordination": 5.7, "largest_shift_A": 0.17, "mean_PBEsol_born_charge_along_a_b_c_e": [6.04, 6.79, 6.95]}, "O": {"largest_shift_A": 0.38, "mean_PBEsol_born_charge_along_a_b_c_e": [-2.87, -3.11, -3.16]}}, "framework's_bonds": {"ideal": 48, "lost": 0, "new": 0}, "valence_edge": {"over_the_mean_potential_at_the_oxygen_cores_eV": 122.13, "elements'_shares": {"O": 0.97}}, "conduction_edge": {"over_the_mean_potential_at_the_oxygen_cores_eV": 124.69, "elements'_shares": {"Ti": 0.93}}}, "changes": {"1000 over the static permittivity normal to the film": {"r²SCAN+rVV10": 3.3, "PBEsol": 3.7, "LDA": 4.2, "methods_agree_on_the_sign": "yes"}, "1000 over the mean static permittivity": {"r²SCAN+rVV10": 5.0, "PBEsol": 5.3, "LDA": 5.4, "methods_agree_on_the_sign": "yes"}, "the permittivity between fields of ±1 MV/cm normal to the film": {"r²SCAN+rVV10": -15.0, "PBEsol": -14.0, "LDA": -21.0, "methods_agree_on_the_sign": "yes"}, "the gap, in eV": {"r²SCAN+rVV10": 0.1, "PBEsol": 0.09, "LDA": 0.09, "HSE06": 0.1, "dielectric-dependent hybrid": 0.09, "methods_agree_on_the_sign": "yes"}}, "r²SCAN+rVV10_structure": {"cell_A": [[7.75, 0.094, 0.0], [0.169, 7.674, 0.0], [0.0, 0.0, 7.58]], "fractional_positions": {"Sr": "0.9876 0.9971 0.0000; 0.9963 0.0003 0.5000; 0.0117 0.4991 0.5000; 0.4905 0.9986 0.0000", "Ca": "0.9513 0.4994 0.0000; 0.4546 0.9992 0.5000; 0.5008 0.4955 0.0000; 0.5097 0.4997 0.5000", "Ti": "0.2423 0.2526 0.2455; 0.2423 0.2526 0.7545; 0.2449 0.7412 0.2465; 0.2449 0.7412 0.7535; 0.7365 0.2468 0.2549; 0.7365 0.2468 0.7451; 0.7382 0.7518 0.2547; 0.7382 0.7518 0.7453", "O": "0.2976 0.2780 0.0000; 0.0059 0.2839 0.2162; 0.2332 0.0019 0.2255; 0.2227 0.2273 0.5000; 0.0059 0.2839 0.7838; 0.2332 0.0019 0.7745; 0.3002 0.7268 0.0000; 0.0088 0.7171 0.2171; 0.2930 0.4999 0.2813; 0.2277 0.7734 0.5000; 0.0088 0.7171 0.7829; 0.2930 0.4999 0.7187; 0.7220 0.2429 0.0000; 0.5049 0.2203 0.2889; 0.7824 0.0001 0.2578; 0.7867 0.2724 0.5000; 0.5049 0.2203 0.7111; 0.7824 0.0001 0.7422; 0.7284 0.7589 0.0000; 0.5052 0.7822 0.2871; 0.7166 0.5013 0.2356; 0.7882 0.7333 0.5000; 0.5052 0.7822 0.7129; 0.7166 0.5013 0.7644"}}, "notes_on_the_results": {"doubts": ["The dopants have one of several orientations to the film, the same at every strain. In the stress-free cell, PBEsol's permittivity is 199 normal to this plane, and 82.5 to 240 over the planes that are equivalent without dopants or distortions.", "In r²SCAN+rVV10, PBEsol and the LDA the cell is polar, so its permittivity may be a frozen ferroelectric's, and far from that at room temperature."]}, "run_times": ["a search with the learned potential PET-MAD, 2 runs (40 atoms): 148 to 297 s each on 16 vCPUs (AMD EPYC, Intel Xeon).", "PBEsol relaxation in VASP, 8 runs (40 atoms): 291 to 448 s each on 32 vCPUs (AMD EPYC, Intel Xeon).", "PBEsol forces on displaced atoms in VASP, 13 runs (40 atoms): 858 to 2,209 s each on 32 vCPUs (AMD EPYC, Intel Xeon).", "r²SCAN+rVV10 relaxation in VASP, 2 runs (40 atoms): 1,274 to 1,373 s each on 32 vCPUs (AMD EPYC).", "PBEsol permittivity and Born charges by perturbation theory in VASP, 3 runs (40 atoms): 1,606 to 2,744 s each on 32 vCPUs (AMD EPYC).", "r²SCAN+rVV10 forces on displaced atoms in VASP, 9 runs (40 atoms): 829 to 1,401 s each on 32 vCPUs (AMD EPYC, Intel Xeon).", "r²SCAN+rVV10 relaxation under constant forces in VASP, 3 runs (40 atoms): 971 to 1,382 s each on 32 vCPUs (AMD EPYC).", "r²SCAN+rVV10 levels on a fine mesh in VASP (40 atoms): 754 s on 32 vCPUs (AMD EPYC).", "PBEsol relaxation under constant forces in VASP, 2 runs (40 atoms): 301 to 444 s each on 32 vCPUs (AMD EPYC, Intel Xeon).", "PBEsol levels on a fine mesh in VASP, 3 runs (40 atoms): 389 to 520 s each on 32 vCPUs (AMD EPYC).", "LDA relaxation in VASP, 2 runs (40 atoms): 378 to 902 s each on 32 vCPUs (AMD EPYC).", "LDA forces on displaced atoms in VASP, 5 runs (40 atoms): 232 to 1,967 s each on 32 vCPUs (AMD EPYC, Intel Xeon).", "LDA permittivity and Born charges by perturbation theory in VASP (40 atoms): 2,428 s on 32 vCPUs (Intel Xeon).", "LDA relaxation under constant forces in VASP, 2 runs (40 atoms): 277 to 625 s each on 32 vCPUs (AMD EPYC, Intel Xeon).", "LDA levels on a fine mesh in VASP (40 atoms): 581 s on 32 vCPUs (AMD EPYC).", "HSE06 single point in VASP, 2 runs (40 atoms): 945 to 1,207 s each on 32 vCPUs (AMD EPYC, Intel Xeon).", "dielectric-dependent hybrid single point in VASP (40 atoms): 1,163 s on 32 vCPUs (AMD EPYC)."]}